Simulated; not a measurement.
{"formula": "Hg4MnSe5", "space_group": "I-4", "property": "relaxed structure and formation energy", "method": {"name": "r²SCAN+rVV10", "program": "our DFT code"}, "notes": ["A learned potential took the relaxation's first steps, and DFT finished it. No distortion of lower symmetry was looked for, except any that an order of spins or orbitals brings, so the crystal may be unstable against one.", "The values with spin–orbit coupling rest on a further run, with no atom moved and the spins started along c. All the others leave it out. In our tests on six compounds, our DFT code and VASP differed by 0.01 eV per atom on average in the coupling's effect on the formation energy.", "The hull is built from a list of measured and predicted phases of these elements, in the same method. Most of those were relaxed by a learned potential and then loosely by DFT, which in a few left the potential's cell as it was.", "In our tests the cohesive energies of 22 transition metals missed by 0.4 eV per atom on average, and a compound carries its elements' errors in proportion.", "A label such as Se1 counts that element's sites, in the structure's order.", "r²SCAN+rVV10 can give a metal moments that are too large, or that the real one lacks, and can choose the wrong order."], "caution": "Some of these results are doubtful; see the notes after them.", "values": {"formation_energy_eV_per_atom": -0.359, "energy_above_hull_meV_per_atom": 30, "cohesive_energy_eV_per_atom": 2.35, "band_gap_eV": 0.0, "states_at_fermi_level_per_eV_per_atom": 0.005, "unenhanced_sommerfeld_coefficient_mJ_per_K2_per_mol_of_atoms": 0.011, "density_g_per_cm3": 7.41, "volume_Å3_per_atom": 28.06, "magnetic_order": "antiferromagnetic", "kind_of_order_is_decided_in_this_method": true, "net_moment_μB_per_formula_unit": 0.0, "formation_energy_with_spin_orbit_eV_per_atom": -0.369, "band_gap_with_spin_orbit_eV": 0.0, "states_at_fermi_level_with_spin_orbit_per_eV_per_atom": 0.0, "dimensions_of_bonding": 3, "is_polar": false, "nearest_neighbours_Å": {"Mn–Se": 2.52, "Hg–Se": 2.65}, "neighbours": {"Hg": "4 Se (1 at 2.65, 1 at 2.66 and 2 at 2.67 Å) [HgSe₄ tetrahedron]", "Mn": "4 Se at 2.52 Å [MnSe₄ tetrahedron]", "Se1": "4 Hg at 2.66 Å", "Se2": "1 Mn at 2.52 Å and 3 Hg (1 at 2.65 and 2 at 2.67 Å)"}, "lowest_mixture_of_other_formulas": [{"formula": "HgSe", "space_group": "P3_221", "share_of_atoms": 0.8, "formation_energy_eV_per_atom": -0.254, "structure_is_from": "the Materials Project"}, {"formula": "MnSe", "space_group": "P6_3/mmc", "share_of_atoms": 0.2, "formation_energy_eV_per_atom": -0.93, "structure_is_from": "the Materials Project"}], "energy_above_that_mixture_meV_per_atom": 30}, "structure": {"cell": {"a": 9.61, "c": 6.076}, "sites": [["Hg", "8g", 0.0992, 0.2966, 0.5018], ["Mn", "2a", 0, 0, 0], ["Se", "2c", 0, 0.5, 0.25], ["Se", "8g", 0.0959, 0.8076, 0.7633]], "relaxed_in": "r²SCAN+rVV10", "before_relaxation": {"source": "a calculated one, made by putting other elements into a structure from the Materials Project or the Crystallography Open Database and relaxing it with the learned potential PET-OMat", "space_group": "I-4", "cell": {"a": 9.78, "c": 6.185}, "sites": [["Hg", "8g", 0.1005, 0.2967, 0.5012], ["Mn", "2a", 0, 0, 0], ["Se", "2c", 0, 0.5, 0.25], ["Se", "8g", 0.0942, 0.8097, 0.765]]}}, "notes_on_the_results": {"notes": ["The states at the Fermi level are averaged over about 0.1 eV. The mesh of k-points doesn't resolve so few, so they and the Sommerfeld coefficient are only rough.", "Through its 4 Se, Hg shares corners with 9 Hg (Hg–Se–Hg 106 to 110°) and 3 Mn. Through its 4 Se, Mn shares corners with 12 Hg.", "The formation energy is relative to solid Hg, antiferromagnetic δ-Mn (lower in r²SCAN+rVV10 than its usual form) and trigonal Se.", "The HgSe in the mixture lies 24 meV per atom below its usual form, which is in space group F-43m (COD 9000047).", "Another structure of this formula, one built by analogy with a form of Zn₄MnSe₅, in space group Cm, is level with the crystal, and has nearly the same volume.", "Any gap is under 0.05 eV, as the valence and conduction bands touch or nearly do. They are at most 0.01 eV apart.", "With spin–orbit coupling any gap is at most 0.01 eV.", "Its bands, in r²SCAN+rVV10, touch or overlap only slightly, and that functional can close a real gap."], "on_the_method": {"known_error": "On compounds with a large volume per atom in our tests, it missed measured formation enthalpies by 0.06 eV per atom and volumes by 1.7% on average. Its competing phases and elements may have used any of our builds. Put on one zero, their energies agreed within 0.13 meV per atom in nine of ten, but about one magnetic run in fifty ended in another state."}}, "run_times": {"relaxation_and_ground_state": ["Our DFT code, r²SCAN+rVV10 single point (10 atoms, 32 k-points, spin-polarised): 16 s on 4 vCPUs (Intel Xeon).", "Our DFT code, r²SCAN+rVV10 single point, 7 runs (spin-polarised): from 15 s (20 atoms, 80 k-points, light settings) to 67 s (10 atoms, 320 k-points) on 16 vCPUs (Intel Xeon), summing to 4.8 min.", "Our DFT code, r²SCAN+rVV10 relaxation (10 atoms, 160 k-points, spin-polarised, 5 steps): 39 s on 16 vCPUs (Intel Xeon).", "Our DFT code, r²SCAN+rVV10 single point with band energies, 2 runs (20 atoms, 160 k-points, spin-polarised): 58 s (bands at 3 k-points) and 1.9 min (bands at 76 k-points) on 16 vCPUs (Intel Xeon).", "Our DFT code, r²SCAN+rVV10 single point with density of states (20 atoms, 45 k-points, 360-point k-mesh for the density of states, spin-polarised): 1.7 min on 16 vCPUs (Intel Xeon).", "Our DFT code, r²SCAN+rVV10+SOC single point with density of states (20 atoms, 45 k-points, 360-point k-mesh for the density of states): 23 min on 16 vCPUs (Intel Xeon).", "Our DFT code, r²SCAN+rVV10+SOC single point with band energies (20 atoms, 45 k-points, bands at 9 k-points): 2.2 min on 16 vCPUs (Intel Xeon).", "Together these used 9.4 vCPU-hours."]}}